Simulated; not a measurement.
{"formula": "Sr3Al3NbSi2O14", "space_group": "P321", "property": "point defect", "of": {"defect": "O vacancy", "site": ["O", "2d", "1/3", "2/3", 0.7897]}, "method": {"name": "r²SCAN supercell at one k-point, searched from several starting structures in PBEsol, corrected for its size, and set against HSE06's band edges", "program": "VASP 6.6.1, with our DFT code for the band edges and the permittivity, and pydefect 0.10.1 for the correction", "known_error": "Seven anion vacancies' levels were 0.6 eV from measured ones on average; formation energies were 0.5 eV off for Schottky and Frenkel pairs, nearly all in halides, and a like calculation of neutral oxygen vacancies was 0.8 eV off."}, "notes": ["The remaining notes are on the crystal's structure and ground state.", "In a wide-gap oxide of Ti, V, Nb, Ta, Mo or W, the gap in r²SCAN is typically 0 to 15% below the measured edge of absorption, by our tests."], "caution": "Some of these results are doubtful; see the notes after them.", "values": {"stable_charges": null, "transition_levels": null, "formation_energy_with_fermi_level_at_valence_band_top_eV": null, "formation_energy_with_fermi_level_in_mid_gap_eV": null}, "structure": {"cell": {"a": 8.229, "c": 5.009}, "sites": [["Sr", "3e", 0.426, 0, 0], ["Al", "3f", 0.7421, 0, 0.5], ["Nb", "1a", 0, 0, 0], ["Si", "2d", "1/3", "2/3", 0.4708], ["O", "2d", "1/3", "2/3", 0.7897], ["O", "6g", 0.1026, 0.2231, 0.7632], ["O", "6g", 0.1649, 0.6938, 0.3412]], "relaxed_in": "r²SCAN", "starting_structure": "a calculated one from the Materials Cloud three-dimensional crystals database, as copied in the data set Massive Atomic Diversity"}, "ground_state": {"method": "r²SCAN", "program": "our DFT code", "energy_above_hull_meV_per_atom": 0, "magnetic_order": "none"}, "notes_on_the_results": {"notes": ["Charges from +2 to 0 were calculated, in a supercell of 69 atoms whose images lie 9.6 Å apart. There, at one mean-value k-point, away from Γ, VASP relaxed eight defect structures with PBEsol, and then, with r²SCAN, the best at each charge that the defect held. A relaxation stops, often at its first step in the second functional, once it is predicted to gain under 4 meV more in the first or 8 meV in the second, and that gain is counted. One that runs out of steps may have up to 50 meV left. The size correction (after Kumagai and Oba) uses a static permittivity of 10.5 to 13.0 by axis. Of three sites it is on the one that is lowest at a charge of +2, by 0.15 and 0.21 eV in PBEsol. Its other charges were started only there, and on another site its levels may differ.", "The band edges are HSE06's, by our DFT code, 5.6 eV apart. Aligned by the mean electrostatic potential, HSE06's valence-band top lies 0.79 eV below r²SCAN's, and its conduction-band bottom 0.40 eV above r²SCAN's, whose gap is 4.46 eV with the supercell's settings. Unless it is said below, a deep level stays put while those edges move, so its depth changes by that edge's shift.", "The defect's levels aren't settled, since at a charge of +2 the whole cell rearranged. Started from the same rearrangement, the perfect supercell gains nothing that matters in PBEsol, so the rearrangement is the defect's own, and reaches too far for this cell.", "The study goes on without counting those runs of the defect, so none of the numbers below is settled. That leaves no calculated state at a charge of +2, though one there may be stable. It may lie far lower, so any formation energy below may be far too high, and any charge beyond those that were calculated is a guess. As the Fermi level rises through the gap, the defect's charge goes from +1 to 0. (+1/0) lies 3.14 eV above the valence-band top and 2.50 eV below the conduction-band bottom.", "At a charge of +1, with one unpaired electron and 42% of the atoms' spin on one Si, its nearest Si (at first 1.60 Å away) moves about 0.05 Å outwards. At a charge of 0, its nearest Si (at first 1.60 Å away) moves about 0.15 Å inwards.", "Formation energy, not settled: 1.44 eV with the Fermi level in mid-gap (−1.38 eV at the valence-band top and 1.76 eV at the conduction-band bottom), under the conditions of growth that favour the defect most, with a chemical potential, counted from the element at 0 K, of −4.15 eV for O, in equilibrium with solid Sr₂AlNbO₆ from the Materials Project, solid Nb₅Si₃ from the Materials Project, solid SrAl₁₂O₁₉ from the Materials Project and solid Sr₂Al₂SiO₇ from the Materials Project. Under the conditions that favour it least, it costs 3.05 eV more. Where the energy is below zero, the defect would form until it had moved the Fermi level.", "At a charge of 0 the defect can capture a hole from the valence-band top, which frees 3.14 eV. Its luminescence isn't settled, since its levels aren't, so these numbers are only for information. The atoms then move, by 3.0 amu^½ Å in mass-weighted distance, and give 1.42 eV to phonons, so the emission peaks at 1.72 eV. Of that relaxation, 0.45 eV is the correction for the cell's size, mostly for the ions' polarisation beyond it. The motion and its forces are only those within the cell. By the forces that set off that motion, the phonons' mean energy is 69 meV, and so the Huang–Rhys factor is 21. That makes the band 0.74 eV wide at half its height in the cold, and 0.79 eV at 300 K. The two states' parabolas cross 0.52 eV up, which is the classical barrier to capture without light. Any error in HSE06's gap passes into these energies.", "At a charge of +1 and 0 at least one starting structure didn't settle, or rearranged the whole cell, and is left out. No run was made at a negative charge, since the search stops where PBEsol shows no level of the defect's own for more electrons, so such a state isn't ruled out.", "These further numbers aren't settled. A state at a charge of +2 isn't counted, since the whole cell rearranged. If it is counted, then by r²SCAN's own states, at +2, +1 and 0, (+2/0) lies 2.20 eV below the conduction-band bottom. The formation energy in mid-gap is then 0.52 eV, under the conditions of growth that favour the defect most."]}, "run_times": {"this_property": ["Our DFT code, r²SCAN single point (23 atoms, 36 k-points): 14 s on 4 vCPUs (AMD EPYC).", "Our DFT code, HSE06 single point with band energies (23 atoms, 36 k-points, bands at 5 k-points): 1.9 min on 16 vCPUs (AMD EPYC).", "Our DFT code, r²SCAN single point with band energies (23 atoms, 72 k-points, bands at 4 k-points): 18 s on 4 vCPUs (AMD EPYC).", "Our DFT code, r²SCAN DFPT Γ-point phonons, permittivity and Born charges with their ground state (23 atoms, 36 k-points, further k-points of its own for the field's response): 47 s on 16 vCPUs (AMD EPYC).", "pydefect, finite-size charge corrections, 10 runs: 2 to 3 s each on 4 vCPUs, summing to 21 s.", "Its runs, timed or not, include those on the perfect crystal, and any on an element, but not those behind its hull of competing phases."]}}